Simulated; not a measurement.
{"formula": "KOCN", "space_group": "R3m", "property": "spin–orbit splittings at the band edges", "method": {"name": "r²SCAN with spin–orbit coupling", "program": "dft", "known_error": "In our tests on 11 semiconductors with no atom heavier than tellurium, r²SCAN's split-off energies were typically 5% under the measured ones (in Carrier and Wei, arXiv:cond-mat/0403409), while its gaps are usually too narrow, and its spin splittings have had only one test against measurement (Sakano et al., arXiv:1205.3005)."}, "notes": ["The bands, and so the gap, were made self-consistent with spin–orbit coupling, with no atom moved.", "Coordinates of k are in the reciprocal axes of the conventional cell.", "The remaining notes are on the crystal's structure and ground state.", "The gap in r²SCAN is typically 20 to 30% too narrow, by our tests."], "caution": "The crystal's structure or ground state is in some doubt; see the notes after the results.", "values": {"r²SCAN_gap_without_the_coupling_eV": 4.87, "r²SCAN_gap_with_the_coupling_eV": 4.86, "valence_top_at": "zone-boundary point k = (0, 0, 1.5)", "conduction_bottom_at": "Γ", "valence_spin_splitting_meV": 0, "valence_spin_splitting_coefficient_α_eV_Å": "under 0.05", "conduction_spin_splitting_meV": 0, "conduction_spin_splitting_coefficient_α_eV_Å": "under 0.05"}, "structure": {"cell": {"a": 4.149, "c": 15.941}, "sites": [["K", "3a", 0, 0, 0], ["C", "3a", 0, 0, 0.4977], ["O", "3a", 0, 0, 0.5741], ["N", "3a", 0, 0, 0.4233]], "relaxed_in": "r²SCAN", "starting_structure": "a calculated one from the Open Quantum Materials Database"}, "ground_state": {"method": "r²SCAN", "program": "dft", "energy_above_hull_meV_per_atom": 64, "magnetic_order": "none"}, "notes_on_the_results": {"notes": ["Without the coupling, neither edge is a threefold level that lies clear of the other bands, so no split-off energy is given.", "Spins at the valence edge: the band's two branches lie within 1 meV of each other. Near the zone-boundary point k = (0, 0, 1.5) they have no splitting that is linear in k, or one with a coefficient under 0.05 eV Å.", "Spins at the conduction edge: the band's two branches lie within 1 meV of each other. Near Γ they have no splitting that is linear in k, or one with a coefficient under 0.05 eV Å.", "The remaining notes are on the crystal's structure and ground state.", "The crystal lies 64 meV per atom above another structure of this formula, one from our own calculations in space group R-3c."]}, "run_times": {"this_property": ["r²SCAN+SOC single point with band energies (4 atoms, 196 k-points, with a search for the band edges over many further k-points): 5 s on 16 vCPUs (Intel Xeon)."]}}